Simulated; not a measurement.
{"formula": "Fe2GeO4", "space_group": "I4_1/a", "property": "a calculation that gave no result", "of": {"calculation": "magnetocrystalline anisotropy", "settings": {"functional": "r2SCAN", "self-consistent": false}}, "method": {"name": "magnetocrystalline anisotropy, for the crystal as relaxed in r²SCAN+U (U = 2.5 eV on Fe)", "program": "dft"}, "notes": ["The remaining notes are on the crystal's structure and ground state.", "In our tests on oxides, the gap in r²SCAN with a U missed measured ones by 0.5 eV on average, and was about as often too wide as too narrow.", "r²SCAN+U can choose the wrong magnetic order, or give one to a crystal that really has none.", "With a U, an order of the d orbitals can distort a crystal far more than it really does."], "caution": "The crystal's structure or ground state is in some doubt; see the notes after the results.", "structure": {"origin_choice": 2, "cell": {"a": 5.952, "c": 8.469}, "sites": [["Fe", "8c", 0, 0, 0], ["Ge", "4b", 0, 0.25, 0.625], ["O", "16f", 0.0054, 0.0062, 0.7462]], "relaxed_in": "r²SCAN+U (U = 2.5 eV on Fe)", "starting_structure": "a measured one from the Crystallography Open Database"}, "ground_state": {"method": "r²SCAN+U", "program": "dft", "energy_above_hull_meV_per_atom": 0, "magnetic_order": "antiferromagnetic"}, "notes_on_the_results": {"notes": ["The anisotropy is not settled, since the spins' response to spin–orbit coupling comes out unstable. An unstable response may be the method's fault, or the calculated collinear order may be no minimum.", "The remaining notes are on the crystal's structure and ground state.", "The crystal's structure is within 0.1 Å of space group Fd-3m.", "The crystal's relaxation began in space group Fd-3m with 14 atoms in the primitive cell, and didn't keep that symmetry.", "Learned potentials relaxed some other structures of this formula and put them higher, and DFT didn't calculate them, so one may still be lower.", "The lowest calculated mixture of competing phases rests on the fitted energy of Fe, with which that metal's compounds are usually off by 0.1 eV for each of its atoms, and seldom by over 0.3. Alloys and other metal-rich compounds of Fe are left out in r²SCAN+U, and one of them might lower the mixture."]}, "run_times": {"this_calculation": ["r²SCAN single point with force-theorem magnetic anisotropy, stopped by an error, 3 runs (28 atoms, 32 k-points, spin-polarised): 59 s to 2.3 min each on 16 vCPUs (AMD EPYC), summing to 4.8 min."]}}